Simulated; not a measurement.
{"formula": "SrPd3Si", "space_group": "P4/nmm", "property": "optical response and colour of a metal", "method": {"name": "r²SCAN", "program": "dft", "known_error": "In our tests on 21 metals, its reflectance near 633 nm missed the measured one by 4 percentage points in the median, but by 19 to 28 in copper, TiN and AuAl₂, and in an earlier test by 38 in VN."}, "notes": ["The spectrum is that of independent particles, without local fields or spin–orbit coupling. The free electrons' damping isn't calculated, but taken as 0.1 eV. The transitions between bands are smeared by 0.1 eV, and their lifetimes, which would smooth peaks and dips, are left out.", "A reflectance is a flat surface's at normal incidence, and the colour is that of its mirror reflection in daylight. They and ε are means over polarisations. The film is free-standing and has that mean ε, and the sunlight is AM1.5G. The sphere is far smaller than the wavelength, and a value for a range is a mean over photon energy. The dip is the lowest clear local minimum from 390 to 750 nm, and its place is only rough.", "The lowest plasmon is taken as the first energy at which ε₁ rises through zero with an ε₂ under 2, or under 5 if that zero is sharp. The strongest peak of energy loss can lie far higher. Over 8 eV ε₁ often grazes zero, so the plasmon can be many eV wide, and another zero could have counted. Its energy hasn't been tested against measurement."], "caution": "The crystal's structure or ground state is in some doubt; see the notes after the results.", "values": {"unscreened_plasma_energy_of_free_electrons_eV": 3.59, "least_unscreened_plasma_energy_over_polarisations_eV": 3.24, "polarisation_of_plasmon_and_onset": "along c", "lowest_plasmon_eV": 11.57, "interband_onset_eV": null, "reflectance_percent": {"450 nm": 47, "550 nm": 59, "633 nm": 57, "650 nm": 57}, "permittivity_at_633_nm": {"ε1": -3.1, "ε2": 20}, "dip_in_reflectance": {"wavelength_nm": 440, "reflectance_percent": 46}, "interband_ε2": {"0.5 eV": 44, "0.75 eV": 40, "1 eV": 25, "1.25 eV": 25, "1.5 eV": 25, "2 eV": 20, "3 eV": 11, "5 eV": 4.7}, "plasmonic_quality_−ε1/ε2_at_633_nm": 0.16, "colour_CIELAB": {"L*": 80, "a*": -3, "b*": 9, "C*": 10}, "sunlight_absorbed_by_an_opaque_piece_percent": 42, "daylight_through_a_10_nm_film_percent": 28, "width_of_hyperbolic_range_eV": 0.0, "absorption_of_a_small_sphere_in_water_um2_per_um3": {"400 to 700 nm": 21, "700 to 1350 nm": 5.5}, "mean_interband_ε2_from_800_to_2500_nm": 31}, "structure": {"origin_choice": 2, "cell": {"a": 5.983, "c": 5.283}, "sites": [["Sr", "2a", 0.75, 0.25, 0], ["Pd", "2c", 0.25, 0.25, 0.1578], ["Pd", "4e", 0, 0, 0.5], ["Si", "2c", 0.25, 0.25, 0.7213]], "relaxed_in": "r²SCAN", "starting_structure": "a calculated one, made by putting other elements into a structure from the Materials Project or the Crystallography Open Database and relaxing it with the learned potential PET-OMat"}, "ground_state": {"method": "r²SCAN", "program": "dft", "energy_above_hull_meV_per_atom": 50, "magnetic_order": "none"}, "notes_on_the_results": {"notes": ["The free electrons' plasma energy is 3.59 eV (3.2 across c and 4.2 along c). The plasmon is given for light polarised along c, where the crystal conducts best. That polarisation's ε₁ first rises through zero at 4.18 eV, but with an ε₂ of 4.9 that is too damped to count as a plasmon. With such a loss a zero counts only if its width is under a fifth of its energy, and this one's width is more than that energy. The lowest zero that is sharp, or has little loss, is the plasmon at 11.57 eV.", "For light polarised along c, the ε₂ of the transitions between bands is already over 1 at 0.3 eV, the lowest energy that is looked at, so no onset is given. A clear window, in which it stays under 1 just above the plasmon, is looked for only where the plasmon lies under 5 eV.", "At 633 nm, depending on the polarisation, it reflects 56% across c and 59% along c, a contrast of 3 points.", "The absorption of a small sphere of it in water has no strong, clear peak between 0.5 and 5 eV, but rises to 79 μm² per μm³ by 5 eV. The sphere's plasmon needs ε₁ near −3.5 and a small ε₂.", "From 4.18 eV to 5.30 eV, ε₁ is negative for one polarisation and positive for another, and that is the widest of several such stretches. But to count as hyperbolic it has to be larger in size than ε₂ in both, and no such range is 0.05 eV wide. Within that stretch it comes nearest at 4.84 eV, where ε is −1.0 + 3.9i across c and 1.1 + 5.5i along c.", "The remaining notes are on the crystal's structure and ground state.", "The crystal lies 50 meV per atom above another structure of this formula, one built by analogy with a form of SrPd₃P, in space group P4mm."]}, "run_times": {"this_property": ["r²SCAN single point with independent-particle optics (10 atoms, 300 k-points, 150-point k-mesh for the optics, 166 bands, k·p interpolation between the k-points): 2.1 min on 4 vCPUs (AMD EPYC)."]}}